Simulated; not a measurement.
{"property": "capture of carriers at a defect's level", "host": "4H-SiC", "formula": "SiC", "space_group": "P6_3mc", "defect": "Be on a site of Si next to F on a site of C", "symbol": "Be_Si–F_C", "level": "(0/-1)", "lies_on": "the hexagonal site of Si and the quasi-cubic site of C", "series": ["Capture at the levels of Be_Si–F_C in 4H-SiC", "Capture at the (0/-1) level of Be_Si in 4H-SiC, alone and with a neighbouring defect", "Capture at the (0/-1) level of F_C in 4H-SiC, alone and with a neighbouring defect"], "method": "Every value is calculated by DFT, and not measured, in our plane-wave PAW DFT code. Each is under its method's name: the screened hybrid HSE06; DD-r²SCAN, which is r²SCAN with a share of 1/ε∞ = 0.151 of unscreened exact exchange; the middle-range hybrid HISS; or plain r²SCAN, whose gap is too narrow. The cell has 160 sites, on r²SCAN's lattice, with a shifted 2×2×2 k-mesh and smooth cutoffs centred on 510 eV (HSE06 and HISS) and 570 eV (DD-r²SCAN and r²SCAN). Each charge's start came from a search of many sites, shapes and spins in r²SCAN and HSE06, on an earlier build. HSE06 relaxed those starts. To find two states that a downhill path joins, one charge's structure is then given the other charge and relaxed. Each method relaxed both states at those spins, and followed each along the line through the minima, with closed shells kept unpolarised. Lower electronic states were searched for at both minima's structures, and not at the other points. The points take a looser SCF tolerance than the default, which moved a test's energy by under 0.2 meV. Where the carrier leaves its orbital on the defect, the difference of the two curves is extended as a straight line. Levels have Kumagai and Oba's correction (Phys. Rev. B 89, 195205), and count from that method's own band edges. The ions beyond the cell are added, as a second vibration that a point charge displaces, to the relaxation energies, Huang–Rhys factors, light, barriers and cross-sections. Cross-sections follow Alkauskas, Yan and Van de Walle (Phys. Rev. B 90, 075202), on each method's anharmonic curves. All take HSE06's electron–phonon coupling with the bands within 26 meV of the edge, uncorrected for the cell's charge, and a point charge's Sommerfeld factor at HSE06's harmonic mean mass. That analysis is by our own code. There is no spin–orbit coupling, dispersion term, vibrational entropy or narrowing of the gap by vibrations.", "lab_check": {"result": "This kind missed most of the marks that were set before it was compared with measurements. Only its levels passed. The figures are HSE06's, mostly for Si, Ge and GaN, and no gate oxide or silicon nitride was checked.", "levels": "Passed in HSE06 and DD-r²SCAN, and missed in the other two. 55 of 57 were found, and missed by 0.13 eV on average (10% of the gap), and by up to 0.67. DD-r²SCAN's missed by 0.13, HISS's by 0.18 and r²SCAN's by 0.28. Differences within a host missed by 0.14 eV, which is 90% of their mean size, though those over 0.2 eV had the right sign in 93% of pairs. The only three in oxides (Ga₂O₃ and ZnO) were all about 0.4 eV too shallow (34 to 71% of their depth). HSE06's gaps of GaN and AlN are 8% too narrow, and the other hybrids' 5 to 16% too wide. Oxides' gaps may be further off.", "relaxation_energies": "Missed. 20 were too large by 0.17 eV on average (53% of the measured mean), as an offset and not a factor, and the other hybrids' were larger still. In GaN about 0.07 eV of that comes from how the measured ones are defined. Changes within a host were good to 28%, and those over 0.1 eV had the right sign in 96% of pairs. Ten phonon energies were 37% too low, largely as they leave out the ions beyond the cell.", "light": "Missed. All 16 energies were too low, by 0.45 eV on average (17%; DD-r²SCAN's missed by 12% and HISS's by 11%) and by up to 1.3 in ZnO, though changes over 0.2 eV within a host all had the right sign. Ten widths in GaN were within 11% on average, but their order was unreliable.", "cross_sections": "Missed badly. 30 of 44 got a value. The 16 that release under three times their relaxation energy were off by a median factor of 10, and by up to 10⁵. The other 14 were off by a median factor of about 6,000, and by up to 10¹⁰ or more, nearly all too low, as were all 7 at attractive centres.", "barriers": "Missed. The cross-sections' own had a value for only 11, which missed by 0.02 eV on average, or as much as their size. Of the 16 classical barriers on the curves, 8 were under 0.1 eV, and the rest were 0.12 to 2.3 eV. So a high barrier or a small cross-section here doesn't show that the real capture is slow."}, "known_error": "A random sample, of 69 levels of 25 defects, was repeated in HSE06 in a cell about twice as large, at one k-point. In gaps over 2 eV the levels moved by 0.3% of the gap on average, the relaxation energies by 1.5% of their mean and the barriers by 5% of theirs. In narrower gaps those were 1.3%, 7% and 27%, the last mostly in a few cases. Cross-sections typically moved under twofold, but at worst by over 10⁵ (in Ge). By the later, fuller set of those repeats, about one in nine distances between the minima, and one in seven Huang–Rhys factors, moved by 10% or more. Searching 26 crossings in all coordinates changed their barriers by about 20% of their mean, and lowered 5 by over 0.1 eV. In a small cell, VASP's HSE06 repeated 172 sums of the two relaxation energies to 0.3% of their mean in the wider gaps, and to 0.5% in the narrower. In one more it ended in another electronic state, and was 55% higher. A barrier that rests on an extended curve is rough. Searching 61 defects again, with three times the random moves, found a lower state at 7 of their 183 stable charges (4%).", "definitions": "Q is the mass-weighted distance along the straight line from the higher charge's minimum (x = 0) to the lower's (x = 1). A charge's relaxation energy is its energy at the other's structure above its own minimum. Its phonon energy is from the cell's curvature along Q about that minimum, and its Huang–Rhys factor counts the phonons in its relaxation. A barrier on the curves is the least classical energy at which the two states meet, with the carrier at its band's edge. Tunnelling or a crossing off the line can make a real activation energy far lower, and a repulsive centre's field adds to it. Marcus's is (released − λ)²/4λ, for the mean relaxation energy λ, where the two are within twofold. A capture is inverted if it releases more than the final charge's relaxation energy. Light's energies are vertical ones, between the level and that band's edge. They're given where they lie in the gap and both charges keep the carrier on the defect, and don't show that it glows. A width is at half height, for a Gaussian. It takes one vibration along the line for all those in the cell, and so is narrower than they would give wherever soft and stiff ones both take part. A cross-section is for direct capture by many phonons alone, into one final structure, and is the coefficient over √(3kT/m), with the density-of-states mass. It leaves out capture through excited or hydrogen-like states, other vibrations, Auger capture and light, so a real one can be far larger. The carrier is taken to be in its band, though many oxides trap holes by themselves. A host's atom between the sites, with an empty site beside it, has sometimes just swung aside by about 1 Å, with its bonds whole. A small v is a vacancy.", "notes_with_values_in_HSE06_unless_they_name_another_method": ["Some of these results are doubtful; see the notes after them."], "band_gap_eV": {"HSE06": 3.14, "DD-r²SCAN": 3.5, "HISS": 3.68, "r²SCAN": 2.61}, "level_above_valence_band_eV": {"HSE06": 1.91, "DD-r²SCAN": 2.1, "HISS": 2.33, "r²SCAN": 1.54}, "distance_between_the_minima_u½Å": {"HSE06": 4.82, "DD-r²SCAN": 4.88, "HISS": 4.97, "r²SCAN": 4.77}, "longest_move_of_an_atom_Å": {"HSE06": 0.82, "DD-r²SCAN": 0.84, "HISS": 0.85, "r²SCAN": 0.82}, "part_of_each_relaxation_energy_from_ions_beyond_the_cell_eV": 0.09, "states": [{"charge": 0, "net_spin_μB": 1, "structure_in_HSE06": "One F lies 0.52 Å from a 4-fold site of C, with 2 Si at 1.84 to 1.85 Å. One Be lies 0.39 Å from a 4-fold site of Si, with 3 C at 1.79 to 1.80 Å. Those two atoms are 2.46 Å apart.", "relaxation_energy_eV": {"HSE06": 1.27, "DD-r²SCAN": 1.3, "HISS": 1.48, "r²SCAN": 1.15}, "phonon_energy_meV": {"HSE06": 29, "DD-r²SCAN": 31, "HISS": 32, "r²SCAN": 29}, "Huang_Rhys_factor": {"HSE06": 41.0, "DD-r²SCAN": 40.0, "HISS": 44.0, "r²SCAN": 37.0}}, {"charge": -1, "net_spin_μB": 0, "structure_in_HSE06": "One F lies 0.83 Å from a 4-fold site of C, with 1 Si at 1.66 Å and 1 Be at 1.94 Å. One Be lies 0.32 Å from a 4-fold site of Si, with 3 C at 1.80 to 1.86 Å and 1 F at 1.94 Å. Those two atoms are 1.94 Å apart.", "relaxation_energy_eV": {"HSE06": 0.99, "DD-r²SCAN": 1.05, "HISS": 1.09, "r²SCAN": 0.96}, "phonon_energy_meV": {"HSE06": 33, "DD-r²SCAN": 34, "HISS": 34, "r²SCAN": 33}, "Huang_Rhys_factor": {"HSE06": 28.0, "DD-r²SCAN": 29.0, "HISS": 30.0, "r²SCAN": 27.0}}], "electron_capture": {"reaction": "Be_Si–F_C(0) + e⁻ → Be_Si–F_C(-1)", "centre": "neutral", "energy_released_eV": {"HSE06": 1.23, "DD-r²SCAN": 1.41, "HISS": 1.35, "r²SCAN": 1.07}, "barrier_on_the_curves_eV": {"DD-r²SCAN": "not found, as the level stops moving", "HISS": "not found, as the level stops moving", "r²SCAN": 0.03}, "Marcus's_barrier_eV": {"HSE06": 0.0, "DD-r²SCAN": 0.01, "HISS": 0.0, "r²SCAN": 0.0}, "emitted_light_eV": {"HSE06": 0.24, "DD-r²SCAN": 0.36, "HISS": 0.26, "r²SCAN": 0.11}, "absorbed_light_that_frees_the_carrier_eV": {"HSE06": 2.5, "DD-r²SCAN": 2.7, "HISS": 2.83, "r²SCAN": 2.22}, "doubts_on_the_cross_section": "With the coupling at Be_Si–F_C(0) instead, HSE06 gives 1.3e-16 cm².", "direct_multiphonon_cross_section_at_300_K_cm²": {"HSE06": 2.8e-14, "r²SCAN": 9.2e-14}, "in_HSE06": {"coupling_eV_per_u½Å": 0.073, "coupling_taken_at": "Be_Si–F_C(-1)", "Sommerfeld_factor_at_300_K": 1.0, "coefficient_at_300_K_cm³_per_s": 5.5e-07, "cross_section_cm²": {"150 K": 4.2e-14, "450 K": 2.4e-14}, "its_activation_energy_near_300_K_eV": -0.01}}, "hole_capture": {"reaction": "Be_Si–F_C(-1) + h⁺ → Be_Si–F_C(0)", "centre": "attractive", "energy_released_eV": {"HSE06": 1.91, "DD-r²SCAN": 2.1, "HISS": 2.33, "r²SCAN": 1.54}, "barrier_rests_on_an_extended_curve_in": "HSE06, DD-r²SCAN, HISS and r²SCAN", "barrier_on_the_curves_eV": {"r²SCAN": 0.07}, "Marcus's_barrier_eV": {"HSE06": 0.14, "DD-r²SCAN": 0.18, "HISS": 0.21, "r²SCAN": 0.06}, "emitted_light_eV": {"HSE06": 0.64, "DD-r²SCAN": 0.8, "HISS": 0.85, "r²SCAN": 0.39}, "its_width_at_0_K_eV": {"HSE06": 0.43, "DD-r²SCAN": 0.43, "HISS": 0.46}, "absorbed_light_that_frees_the_carrier_eV": {"HSE06": 2.9, "DD-r²SCAN": 3.15, "HISS": 3.42, "r²SCAN": 2.49}, "doubts_on_the_cross_section": "An attractive centre often captures much faster through its hydrogen-like states. A value over 2.6e-14 cm² passes what s-wave scattering allows at 300 K, so it only shows that the capture is very fast.", "direct_multiphonon_cross_section_at_300_K_cm²": {"HSE06": 7.6e-15, "DD-r²SCAN": 1.4e-15, "HISS": 1.2e-15, "r²SCAN": 5.4e-14}, "its_range_among_the_hybrids_in_decades": 0.8, "in_HSE06": {"coupling_eV_per_u½Å": 0.017, "coupling_taken_at": "Be_Si–F_C(0)", "Sommerfeld_factor_at_300_K": 13.0, "coefficient_at_300_K_cm³_per_s": 6.9e-08, "cross_section_cm²": {"150 K": 7.1e-15, "450 K": 9.6e-15}, "its_activation_energy_near_300_K_eV": 0.01}}, "agreement_between_methods": {"the_level_lies": {"in the gap's upper half": "HSE06, DD-r²SCAN, HISS and r²SCAN"}, "the_lower_barrier_on_the_curves_is": {"neither, within 0.05 eV or both too high": "HSE06 and r²SCAN"}, "the_electron's_capture_is": {"inverted": "HSE06, DD-r²SCAN, HISS and r²SCAN"}, "the_hole's_capture_is": {"inverted": "HSE06, DD-r²SCAN, HISS and r²SCAN"}, "range_of_λ_among_the_hybrids_as_percent_of_its_mean": 13}, "atoms_in_HSE06": {"orbital_that_takes_the_carrier": "By Löwdin's projections at x = 0.43 and one k-point, which can make like atoms differ, it has 37% on Si3 (mostly p), 20% on Si1 (mostly p) and 5% on F1 (mostly p), and 8% on the half of the atoms that is furthest from the defect.", "bonds_and_near_distances_that_change_most_Å_from_0_to_-1": ["Si1–F1 1.839 → 2.481", "Si2–F1 1.850 → 1.657", "Si1–C4 1.830 → 1.973", "Si3–C6 1.851 → 1.970", "C2–Be1 1.796 → 1.856", "Si4–C5 1.928 → 1.868"], "columns": "atom | place at x = 0, in Å from the defect's middle | move to x = 1, in Å | moments at x = 0 and 1, in μB | Bader charges likewise", "nearest_atoms": ["F1 | 0.84 -0.73 -0.53 | -0.35 0.69 -0.28 | 0.07 0.00 | -0.99 -0.97", "Be1 | -0.84 0.73 0.53 | 0.04 -0.03 -0.08 | 0.01 0.00 | 1.67 1.68", "C1 | -0.53 2.33 -0.22 | -0.03 0.03 -0.02 | 0.01 0.00 | -2.90 -2.89", "C2 | -0.53 0.56 2.29 | 0.02 -0.02 -0.02 | 0.00 0.00 | -2.90 -2.88", "C3 | -2.07 -0.34 -0.23 | -0.04 0.01 -0.01 | 0.00 0.00 | -2.89 -2.89", "Si1 | 0.99 -2.30 0.42 | 0.19 0.26 0.08 | 0.04 0.00 | 2.90 2.15", "Si2 | 0.99 -0.38 -2.34 | -0.07 0.09 -0.05 | 0.03 0.00 | 2.92 2.98", "Si3 | 2.74 0.68 0.49 | -0.17 -0.31 0.01 | 0.39 0.00 | 2.32 2.13", "C4 | -0.55 -3.03 -0.24 | 0.10 0.13 0.02 | 0.00 0.00 | -2.87 -2.78", "C5 | 1.01 1.42 -2.72 | -0.01 0.07 -0.11 | 0.01 0.00 | -2.86 -2.88", "C6 | 2.57 2.37 -0.23 | -0.06 -0.18 0.01 | 0.04 0.00 | -2.88 -2.78", "Si4 | 1.01 1.44 -4.64 | 0.00 0.03 -0.05 | 0.00 0.00 | 2.84 2.87"]}, "curves_in_HSE06": {"columns": "x | Q in u½Å | the cell's energy in eV above its own minimum, of Be_Si–F_C(0) | of Be_Si–F_C(-1). Brackets mark a point that the curve leaves out, as one charge's electrons are changing their state there or before it, and a dash one that wasn't obtained.", "points": ["-0.73 | -3.53 | 2.641 | 3.527", "-0.58 | -2.78 | 1.438 | 2.367", "-0.41 | -1.98 | 0.631 | 1.592", "-0.29 | -1.38 | 0.270 | 1.240", "0.00 | 0.00 | 0.000 | 0.899", "0.14 | 0.69 | 0.039 | 0.824", "0.29 | 1.38 | 0.126 | 0.729", "0.43 | 2.07 | 0.232 | 0.582", "0.57 | 2.76 | 0.364 | 0.395", "0.71 | 3.45 | 0.551 | 0.203", "0.86 | 4.13 | 0.820 | 0.057", "1.00 | 4.82 | 1.183 | 0.000", "1.23 | 5.93 | (1.869) | 0.182", "1.41 | 6.80 | (2.359) | 0.625", "1.60 | 7.70 | – | 1.425", "1.78 | 8.60 | – | 2.631"]}, "host_crystal": {"primitive_cell_Å": ["3.0779 0.0000 0.0000", "-1.5390 2.6655 0.0000", "0.0000 0.0000 10.0772"], "supercell_matrix": [[0, 4, 0], [2, -1, -1], [-5, -2, 0]], "nearest_image_Å": 12.3, "means_over_directions_in_r²SCAN": {"optical_permittivity": 6.64, "static_permittivity": 10.0, "mean_longitudinal_optical_phonon_meV": 121}, "masses_of_one_band_and_valley_in_HSE06": {"electron": {"density_of_states": 0.35, "harmonic_mean": 0.34}, "hole": {"density_of_states": 1.6, "harmonic_mean": 0.68}}}, "notes_on_the_results": {"notes_with_values_in_HSE06_unless_they_name_another_method": ["Be_Si–F_C(0) is never the lowest charge (a negative U), by at least 0.09 eV: +1 and -1 are equal at 2.00 eV from the valence band's edge.", "In HSE06, DD-r²SCAN, HISS and r²SCAN an atom moves by over 0.6 Å, so one straight vibration describes the change only roughly.", "In DD-r²SCAN and HISS the level stops moving along the line before it reaches the conduction band. An excited state, which an extended curve may follow, or other motions could still take it there, so this doesn't show that electrons are captured slowly."]}, "run_times": ["HSE06 relaxation and search for lower electronic states in our DFT code, 3 runs (160 atoms): 26 to 40 s each on one H100.", "HSE06 in our DFT code: both charges' relaxations, the points of both curves, and the searches for lower electronic states (160 atoms): 258 s on one H100.", "HSE06 relaxation of the perfect supercell, and band edges in the primitive cell, in our DFT code (160 atoms): 17 s on one H200.", "HSE06 electron–phonon couplings with the band edges in our DFT code (160 atoms): 159 s on one H100.", "DD-r²SCAN in our DFT code: both charges' relaxations, the points of both curves, and the searches for lower electronic states (160 atoms): 340 s on one H100.", "DD-r²SCAN relaxation of the perfect supercell, and band edges in the primitive cell, in our DFT code (160 atoms): 17 s on one H200.", "HISS in our DFT code: both charges' relaxations, the points of both curves, and the searches for lower electronic states (160 atoms): 298 s on one H100.", "HISS relaxation of the perfect supercell, and band edges in the primitive cell, in our DFT code (160 atoms): 24 s on one H200.", "r²SCAN in our DFT code: both charges' relaxations, the points of both curves, and the searches for lower electronic states (160 atoms): 1,497 s on 32 vCPUs (AMD EPYC 9755).", "r²SCAN relaxation of the perfect supercell, and band edges in the primitive cell, in our DFT code (160 atoms): 28 s on 32 vCPUs (AMD EPYC)."]}